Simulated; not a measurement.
{"formula": "NaTlPuF6", "space_group": "P-31c", "property": "magnetic ground state among collinear orders", "method": {"name": "r²SCAN+U (U = 1 eV on Pu)", "program": "dft", "known_error": "Our tests don't give its error for the magnetic order of a compound of Np or Pu, and it can choose the wrong order, or give one to a crystal that really has none."}, "notes": ["The moments are spins alone, and a site's is that within a sphere whose radius is about 0.4 of its atom's shortest bond.", "The values with spin–orbit coupling rest on a further run, with no atom moved and the spins started along c. All the others leave it out. A small change in an actinide's spin doesn't show that the coupling matters little.", "The moments on plutonium are the spins alone, without the orbital moment, which opposes the spin and is usually as large or larger. The real moments on plutonium, and their order, may be quite different, or they may vanish.", "With spin–orbit coupling a gap in r²SCAN+U is usually too narrow, so it needn't be nearer the real one than the gap without."], "caution": "Some of these results are doubtful; see the notes after them.", "values": {"magnetic_order": "ferromagnetic", "kind_of_order_is_decided_in_this_method": false, "net_moment_μB_per_formula_unit": 4.0, "magnetisation_T": 0.26, "site_moments_μB": {"Pu": 3.51}, "with_spin_orbit": {"sizes_of_spin_moments_μB": {"Pu": 3.36}, "net_spin_moment_μB_per_formula_unit": 3.86}, "without_it_on_the_same_k_points": {"sizes_of_spin_moments_μB": {"Pu": 3.51}, "net_spin_moment_μB_per_formula_unit": 4.0}}, "structure": {"cell": {"a": 6.068, "c": 11.225}, "sites": [["Na", "2c", "1/3", "2/3", 0.25], ["Tl", "2b", 0, 0, 0], ["Pu", "2d", "2/3", "1/3", 0.25], ["F", "12i", 0.0173, 0.3801, 0.6476]], "relaxed_in": "r²SCAN+U (U = 1 eV on Pu)", "starting_structure": "a calculated one from the Alexandria database"}, "ground_state": {"method": "r²SCAN+U", "program": "dft", "energy_above_hull_meV_per_atom": 86}, "notes_on_the_results": {"notes": ["The lowest orders that were compared lie within 1 meV per magnetic atom of each other, so in this method the crystal would order only below about 10 K, if at all, unless other pairs of spins couple more strongly.", "The magnetic order is undecided, since the lowest states are too close to rank with confidence. One of them has opposed spins and no net moment, and the values are for another.", "This is the lowest state found from ten collinear starts. The gap depends on the order: in r²SCAN+U and on the same k-points, another state, with opposed spins and no net moment, has a gap that is 0.06 eV wider.", "An order of the f orbitals strains the crystal by up to 1.8% and shifts atoms by up to 0.06 Å, which is averaged out in the structure that is given.", "The electrons with a U may settle in several states, and this is the lowest that a search found in this cell. The orbitals with a U have less symmetry than the starting structure, and the atoms were free to follow. An order of f orbitals can distort a crystal far more here than it really does. A run that starts from free atoms' orbitals, with high parallel spins, ends instead in another insulating state. That lies 15 meV per atom above the lowest state that a search of the orbitals finds, with both on a starting guess that a learned potential had relaxed and DFT hadn't."]}}